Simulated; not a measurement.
{"formula": "Sr4MgRe2O12", "space_group": "R-3m", "property": "lattice thermal conductivity", "of": {"temperature_K": 300}, "method": {"name": "harmonic phonons by finite displacements in r²SCAN", "program": "Our DFT code for the forces and phonopy 4.13 for the interpolation, with our own scripts for the force constants and sums", "known_error": "In our tests of r²SCAN, 11 of 136 crystals with a measured structure had an imaginary mode, and in 7 crystals whose lowest mode was at 20i to 73i cm⁻¹, VASP's lay within 9 cm⁻¹ of it."}, "notes": ["The values leave out spin–orbit coupling.", "The remaining notes are on the crystal's structure and ground state.", "The gap in r²SCAN is typically 20 to 30% too narrow, by our tests."], "caution": "Some of these results are doubtful; see the notes after them.", "values": {"conductivity_W_per_m_K": null}, "structure": {"cell": {"a": 5.534, "c": 26.797}, "sites": [["Sr", "6c", 0, 0, 0.1324], ["Sr", "6c", 0, 0, 0.2915], ["Mg", "3a", 0, 0, 0], ["Re", "6c", 0, 0, 0.4206], ["O", "18h", 0.1591, 0.8409, 0.623], ["O", "18h", 0.1622, 0.8378, 0.4563]], "relaxed_in": "r²SCAN", "starting_structure": "a calculated one from the Materials Cloud three-dimensional crystals database, as copied in the data set Massive Atomic Diversity"}, "ground_state": {"method": "r²SCAN", "program": "our DFT code", "energy_above_hull_meV_per_atom": 0, "magnetic_order": "none"}, "notes_on_the_results": {"notes": ["No conductivity was calculated, since the Boltzmann equation needs every phonon to be real.", "There are imaginary modes at 3 of the 4 wavevectors that were calculated. The lowest calculated mode is 95i cm⁻¹ at Γ. It has 100% of its kinetic energy on O, and moves the atoms mostly perpendicular to c. O moves furthest. So the crystal would distort at 0 K, unless zero-point motion prevents it. Heat can make such a structure stable, which harmonic phonons can't show."]}, "run_times": {"this_property": ["Our DFT code, r²SCAN single point (19 atoms, 128 k-points): 15 s on 4 vCPUs (AMD EPYC).", "Our DFT code, r²SCAN single point, 60 runs: from 14 s (19 atoms, 128 k-points) to 48 s (38 atoms, 64 k-points) on 16 vCPUs, summing to 31 min.", "Our DFT code, r²SCAN DFPT permittivity and Born charges with their ground state (19 atoms, 64 k-points, further k-points of its own for the field's response): 18 s on 16 vCPUs (AMD EPYC).", "phonopy, phonon spectrum and thermal properties from given force constants (19 atoms): 7 s on 4 vCPUs (AMD EPYC).", "phonopy, phonon density of states from given force constants (19 atoms): 5 s on 4 vCPUs (AMD EPYC).", "Together these used 8.5 vCPU-hours."]}}